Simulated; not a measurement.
{"formula": "LiPt7", "space_group": "Fm-3m", "property": "Bader charges", "method": {"name": "r²SCAN, with Bader's analysis of the density", "program": "our DFT code", "known_error": "In our tests on over 100 crystals, our DFT code's and VASP's mean charges of an element differed by 0.01 e in the median, and by about 0.3 e at most, in perchlorates, where our DFT code's match a calculation with all the electrons."}, "notes": ["Sites are numbered by element in the order of the structure's list, and are given only where an element's atoms differ by 0.05 e or more.", "A Bader charge is not an oxidation state: in a salt it's usually smaller, and in an alloy it also counts how the atoms share the space.", "Our own script averages the atoms' charges, and gives any maximum of the density on a bond between two like atoms of a non-metal or metalloid to those atoms.", "Electrons between the atoms, as in an electride, count as an atom's unless the density has a maximum there.", "The values leave out spin–orbit coupling."], "structure": {"cell": {"a": 7.794}, "sites": [["Li", "4a", 0, 0, 0], ["Pt", "4b", 0.5, 0.5, 0.5], ["Pt", "24d", 0, 0.25, 0.25]], "relaxed_in": "r²SCAN", "starting_structure": "a measured one from the Crystallography Open Database"}, "values": {"mean_charges_e": {"Li": 0.87, "Pt": -0.12}, "charges_of_unlike_sites_e": {"Pt1": -0.01, "Pt2": -0.14}, "mean_basin_volumes_Å3": {"Li": 3.0, "Pt": 16.5}}, "ground_state": {"method": "r²SCAN", "program": "our DFT code", "energy_above_hull_meV_per_atom": 0, "magnetic_order": "none"}, "run_times": {"this_property": ["Our DFT code, r²SCAN single point with Bader charges (8 atoms, 9×9×9 k-mesh): 9 s on 4 vCPUs (AMD EPYC)."]}}